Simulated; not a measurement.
{"formula": "LaCoGaN", "space_group": "P4/nmm", "property": "altermagnetism and spin splitting", "method": {"name": "r²SCAN", "program": "dft", "known_error": "Its classing of a given order agreed with a second analysis for all 137 antiferromagnets in our tests, so it is as sure as the calculated order and structure."}, "notes": ["The remaining notes are on the crystal's structure and ground state.", "r²SCAN puts the magnetic metals Cr, Fe and Co too low in energy beside many of their compounds, so this crystal's energy above the hull may be too high."], "caution": "The crystal's structure or ground state is in some doubt; see the notes after the results.", "values": {"is_altermagnet": false, "largest_spin_moment_within_a_sphere_μB": 0.45}, "structure": {"origin_choice": 2, "cell": {"a": 3.908, "c": 8.47}, "sites": [["La", "2c", 0.25, 0.25, 0.3438], ["Co", "2c", 0.25, 0.25, 0.836], ["Ga", "2a", 0.75, 0.25, 0], ["N", "2c", 0.25, 0.25, 0.6288]], "relaxed_in": "r²SCAN", "starting_structure": "a calculated one from the Alexandria database"}, "ground_state": {"method": "r²SCAN", "program": "dft", "energy_above_hull_meV_per_atom": 69, "magnetic_order": "antiferromagnetic", "kind_of_order_is_decided_in_this_method": false}, "notes_on_the_results": {"notes": ["In the calculated order, spins are opposed in half of the Co–Co pairs at 3.91 Å and in none at 5.53 Å. The real crystal's pattern can be another.", "It isn't an altermagnet, since an inversion takes one spin's atoms to the other's, which makes the two spins' bands the same at every k-point. None of the orders that were searched is one.", "The remaining notes are on the crystal's structure and ground state.", "The magnetic order is undecided, since the lowest states are too close to rank with confidence. Only some starts reach its moments, and DFT often gives such a metal moments that the real one lacks, so this one's may not be real."]}}